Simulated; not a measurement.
{"formula": "ScNbMn4", "space_group": "R3m", "property": "optical response and colour of a metal", "method": {"name": "r²SCAN", "program": "dft", "known_error": "In our tests on 21 metals, its reflectance near 633 nm missed the measured one by 4 percentage points in the median, but by 19 to 28 in copper, TiN and AuAl₂, and in an earlier test by 38 in VN."}, "notes": ["The spectrum is that of independent particles, without local fields or spin–orbit coupling. The free electrons' damping isn't calculated, but taken as 0.1 eV. The transitions between bands are smeared by 0.1 eV, and their lifetimes, which would smooth peaks and dips, are left out.", "A reflectance is a flat surface's at normal incidence, and the colour is that of its mirror reflection in daylight. They and ε are means over polarisations. The film is free-standing and has that mean ε, and the sunlight is AM1.5G. The sphere is far smaller than the wavelength, and a value for a range is a mean over photon energy.", "These are the figures of the magnetic order that is given, and can change much with that order. The plasma energy and colour can be far off if the moments are false.", "The lowest plasmon is taken as the first energy at which ε₁ rises through zero with an ε₂ under 2, or under 5 if that zero is sharp. The strongest peak of energy loss can lie far higher. Over 8 eV ε₁ often grazes zero, so the plasmon can be many eV wide, and another zero could have counted. Its energy hasn't been tested against measurement.", "The remaining notes are on the crystal's structure and ground state.", "r²SCAN can give a metal moments that are too large, or that the real one lacks, and can choose the wrong order.", "r²SCAN's large moments on Mn made several metals' volumes over 5% too large in our tests."], "caution": "The crystal's structure or ground state is in some doubt; see the notes after the results.", "structure": {"cell": {"a": 5.201, "c": 12.012}, "sites": [["Sc", "3a", 0, 0, 0], ["Nb", "3a", 0, 0, 0.251], ["Mn", "3a", 0, 0, 0.6288], ["Mn", "9b", 0.167, 0.833, 0.4628]], "relaxed_in": "r²SCAN", "starting_structure": "a calculated one from the Open Quantum Materials Database"}, "values": {"unscreened_plasma_energy_of_free_electrons_eV": 3.02, "polarisation_of_plasmon_and_onset": "none, as they are those of the mean ε", "lowest_plasmon_eV": 16.28, "interband_onset_eV": null, "reflectance_percent": {"450 nm": 51, "550 nm": 55, "633 nm": 55, "650 nm": 55}, "permittivity_at_633_nm": {"ε1": 2.7, "ε2": 25}, "interband_ε2": {"0.5 eV": 45, "0.75 eV": 31, "1 eV": 33, "1.25 eV": 32, "1.5 eV": 28, "2 eV": 24, "3 eV": 16, "5 eV": 9.0}, "colour_CIELAB": {"L*": 79, "a*": 0, "b*": 3, "C*": 3}, "sunlight_absorbed_by_an_opaque_piece_percent": 44, "daylight_through_a_10_nm_film_percent": 20, "width_of_hyperbolic_range_eV": 0.0, "absorption_of_a_small_sphere_in_water_um2_per_um3": {"400 to 700 nm": 13, "700 to 1350 nm": 4.4}, "mean_interband_ε2_from_800_to_2500_nm": 33}, "ground_state": {"method": "r²SCAN", "program": "dft", "energy_above_hull_meV_per_atom": 50, "magnetic_order": "ferrimagnetic"}, "notes_on_the_results": {"notes": ["The mean ε₁ first rises through zero at 0.69 eV, but with an ε₂ of 36 that is too damped to count as a plasmon. The lowest zero that is sharp, or has little loss, is the plasmon at 16.28 eV.", "The mean ε₂ of the transitions between bands is already over 1 at 0.3 eV, the lowest energy that is looked at, so no onset is given. A clear window, in which it stays under 1 just above the plasmon, is looked for only where the plasmon lies under 5 eV.", "The absorption of a small sphere of it in water has no strong, clear peak between 0.5 and 5 eV, but rises to 59 μm² per μm³ by 5 eV. The sphere's plasmon needs ε₁ near −3.5 and a small ε₂.", "From 2.32 eV to 3.01 eV, ε₁ is negative for one polarisation and positive for another, and that is the widest of several such stretches. But to count as hyperbolic it has to be larger in size than ε₂ in both, and no such range is 0.05 eV wide. Within that stretch it comes nearest at 2.49 eV, where ε is 1.8 + 18i across c and −1.8 + 18i along c.", "The remaining notes are on the crystal's structure and ground state.", "The crystal's relaxation began in space group F-43m with 6 atoms in the primitive cell, and didn't keep that symmetry.", "Against the structure on which the magnetic orders were first compared, the lowest one's relaxation strains the crystal by up to 4.0%."]}, "run_times": {"this_property": ["r²SCAN single point with independent-particle optics (6 atoms, 1,024 k-points, 59 empty bands, k·p interpolation between the k-points, spin-polarised): 88 min on 4 vCPUs (AMD EPYC)."]}}